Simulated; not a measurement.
{"formula": "K2Na4Be2O5", "space_group": "P4_2/mnm", "property": "band gap", "method": {"name": "HSE06, without phonons or spin–orbit coupling, but for the values that name the coupling", "program": "dft", "known_error": "In our tests on four oxides of alkali or alkaline-earth metals to which it gave over 4 eV, HSE06 was 1.0 to 1.7 eV narrower than the measured band gap."}, "notes": ["HSE06's band edges were sought on its k-mesh, at points where the ground state's bands lie at or near their edges, and where its own levels pointed to a narrower gap. So a place that symmetry doesn't fix is usually taken from those bands, and is only rough.", "Coordinates of k are in the reciprocal axes of the conventional cell.", "In hindsight, the tests on four oxides probably overstate HSE06's error by about a fifth, since for Li₂O and CaO they set its indirect gap against a measured one that is probably direct. With its direct gaps for those two, HSE06 is about 0.8 to 1.35 eV too narrow."], "values": {"band_gap_eV": 4.14, "gap_type": "indirect", "valence_top_at": "near k = (0.35, 0.06, 0)", "conduction_bottom_at": "Γ", "least_direct_gap_eV": 4.2, "least_direct_gap_at": "Γ", "band_gap_with_spin_orbit_eV": 4.14}, "structure": {"cell": {"a": 5.923, "c": 9.948}, "sites": [["K", "4f", 0.32, 0.32, 0], ["Na", "4d", 0, 0.5, 0.25], ["Na", "4e", 0, 0, 0.2256], ["Be", "4g", 0.1873, 0.8127, 0], ["O", "2a", 0, 0, 0], ["O", "8j", 0.2257, 0.2257, 0.3619]], "relaxed_in": "r²SCAN", "starting_structure": "a calculated one from the Materials Project"}, "ground_state": {"method": "r²SCAN", "program": "dft", "energy_above_hull_meV_per_atom": 0, "band_gap_eV": 3.17, "magnetic_order": "none"}, "notes_on_the_results": {"notes": ["Spin–orbit coupling doesn't change the gap in r²SCAN on this structure, and so is taken not to change HSE06's."]}, "run_times": {"this_property": ["HSE06 single point with band energies (26 atoms, 18 k-points, bands at 5 k-points): 21 s on 16 vCPUs (AMD EPYC).", "r²SCAN+SOC single point with band energies (26 atoms, 36 k-points, with a search for the band edges over many further k-points): 17 s on 16 vCPUs (AMD EPYC).", "Together these used 10 vCPU-minutes.", "Of these, the runs added for a study of the band edges with spin–orbit coupling (methods run: r²SCAN+SOC) used 4.5 vCPU-minutes.", "A calculation may also rest on runs that weren't added for it."]}}